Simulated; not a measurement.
{"formula": "Li9Fe3O2F14", "space_group": "P-1", "property": "magnetic ground state among collinear orders", "method": {"name": "r²SCAN+U (U = 2.5 eV on Fe)", "program": "dft", "known_error": "On oxides and halides with a U in our tests, it told rightly whether a magnet has a net moment or is an antiferromagnet in 158 of 184, missed measured ordered moments by 0.3 μB on average, and gave an order to 10 of 11 that really have none. Its competing phases and elements may have used any of our builds. Put on one zero, their energies agreed within 0.13 meV per atom in nine of ten, but about one magnetic run in fifty ended in another state."}, "notes": ["The moments are spins alone, and a site's is that within a sphere whose radius is about 0.4 of its atom's shortest bond.", "A label such as Fe1 counts that element's sites, in the structure's order.", "In our tests on five chlorides and bromides, the gap in r²SCAN with a U was up to 1.5 eV too narrow. We have tested no fluoride, whose gap may be several eV too narrow."], "caution": "Some of these results are doubtful; see the notes after them.", "values": {"magnetic_order": "antiferromagnetic", "kind_of_order_is_decided_in_this_method": true, "net_moment_μB_per_formula_unit": 0.0, "site_moments_μB": {"Fe1": [3.9, -3.9], "Fe2": [4.08, -4.08], "Fe3": [3.91, -3.91], "F1": [0.09, -0.09], "F2": [0.07, -0.07], "F3": [0.09, -0.09], "F4": [0.09, -0.09], "F6": [0.07, -0.07]}, "list_of_orders": [{"order": "the ground state's order (spins opposed in all of the Fe1–Fe3 pairs at 2.95 Å, none at 5.04 Å and none of the Fe2–Fe3 pairs at 5.08 Å)", "energy_meV_per_magnetic_atom": -43}, {"order": "spins opposed in all of the Fe1–Fe3 pairs at 2.95 Å, none at 5.04 Å and half of the Fe2–Fe3 pairs at 5.08 Å", "energy_meV_per_magnetic_atom": -42}, {"order": "spins opposed in all of the Fe1–Fe3 pairs at 2.95 Å, none at 5.04 Å and all of the Fe2–Fe3 pairs at 5.08 Å", "energy_meV_per_magnetic_atom": -42}, {"order": "parallel spins", "energy_meV_per_magnetic_atom": 0}]}, "structure": {"cell": {"a": 5.795, "b": 5.873, "c": 10.087, "alpha": 91.02, "beta": 105.95, "gamma": 119.23}, "sites": [["Li", "1a", 0, 0, 0], ["Li", "1d", 0.5, 0, 0], ["Li", "1g", 0, 0.5, 0.5], ["Li", "2i", 0.0289, 0.7679, 0.7589], ["Li", "2i", 0.3607, 0.4063, 0.8062], ["Li", "2i", 0.3786, 0.9213, 0.3077], ["Fe", "1b", 0, 0, 0.5], ["Fe", "1c", 0, 0.5, 0], ["Fe", "1h", 0.5, 0.5, 0.5], ["O", "2i", 0.2455, 0.3495, 0.5999], ["F", "2i", 0.2261, 0.3776, 0.118], ["F", "2i", 0.2321, 0.8691, 0.6221], ["F", "2i", 0.2329, 0.8547, 0.1119], ["F", "2i", 0.2346, 0.6193, 0.881], ["F", "2i", 0.2433, 0.0962, 0.883], ["F", "2i", 0.2413, 0.6016, 0.3767], ["F", "2i", 0.2458, 0.1272, 0.3699]], "relaxed_in": "r²SCAN+U (U = 2.5 eV on Fe)", "starting_structure": "a calculated one from the Materials Project"}, "ground_state": {"method": "r²SCAN+U", "program": "dft", "energy_above_hull_meV_per_atom": 52}, "notes_on_the_results": {"notes": ["By their coarse meshes of k-points, the list's energies can be several meV off.", "Spins are opposed in all of the Fe1–Fe3 pairs at 2.95 Å. The spins form alternating (1 1 −1) layers, 3.0 Å apart.", "This is the lowest state found from 21 collinear starts. The list's distances and energies, per Fe, are from rougher runs with fewer k-points, on the structure relaxed from parallel spins. With the two compared states relaxed and with the full k-points, this state lies 47 meV per Fe below parallel spins. The list leaves out further states, from −42 up."]}}